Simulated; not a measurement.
{"guest": "Hf", "face": "Rh(111)", "about": "Hf in place of Rh, from the face inwards. That bears on whether it gathers at the face of a growing film of Rh, or is buried in it. The face was cut from the crystal with a = 3.81 Å. In r²SCAN+rVV10 a thinner clean slab has a lower magnetic state, which isn't used.", "method": "Plane-wave PAW DFT in VASP 6.6.1, with its usual datasets at 450 eV. rev-vdW-DF2 made the structures, from the proposals of the learned potential PET-MAD. RPBE, BEEF-vdW and r²SCAN+rVV10 are single points on those, with all lengths scaled to each one's own lattice. The face is an ideal one, in a small cell with no other defect, and energies are electronic unless they say otherwise. The slab is Rh54, 10.9 Å thick with its lowest 18 atoms held, in a cell of 0.56 nm² by 24.5 Å. Its k-mesh is 3×3 for structures and 4×4 shifted for energies, which are extrapolated from a Gaussian smearing of 0.2 eV, and have a dipole correction. The slab's runs have no spin, and each state was tested for a magnet from one start in rev-vdW-DF2. Against rev-vdW-DF2's, lengths are +1.2% in RPBE, +1.2% in BEEF-vdW, -0.3% in r²SCAN+rVV10. The guest is counted from solid Hf, and the atom that it replaces from solid Rh.", "search": "One Rh atom was replaced in each of 3 of its planes. At each site, PET-MAD relaxed 32 starts up to 1.5 Å off the site, and DFT the lowest one or two that stayed within 2.4 Å of it and left the other atoms on theirs. Any structure in which whole planes of the film had slid was set aside, even if lower, since these values are for the unfaulted film. The guest may be lower between the atoms, on top of the face, or where a neighbour has filled the site, none of which is sought here, and nor is any barrier.", "known_errors": ["Our check against measurements, mostly quoted ones, had only lone atoms in pure metals, with no halogen and only two on a lattice site. It added the interstitials' zero-point energies. For the deepest H's energy against the enthalpy of solution in the bulk, in 14 cases (H), rev-vdW-DF2 was off by a mean 0.11 eV (24% of their mean size), and by 21% in the changes between them, which met our mark. The first figure is 42% in RPBE, 52% in BEEF-vdW and 23% in r²SCAN+rVV10. For the face's state against the deepest, beside the enthalpy of segregation, in 15 cases (C, S, Si and H), rev-vdW-DF2 was off by a mean 0.29 eV (23% of their mean size), and by 56% in the changes between them, which missed our mark. The first figure is 25% in RPBE, 25% in BEEF-vdW and 30% in r²SCAN+rVV10. Those on a lattice site were off by 0.70 eV (50%) and 0.75 eV (79%), against measurements that we had marked beforehand as weak.", "In random samples, the differences between a case's states and tops moved by a mean 0.01 eV (1% of their mean size) and at most 0.10 eV, in 174 cases, with two more k-points each way in rev-vdW-DF2. Lone atoms' formation energies then moved by a mean 0.01 eV (1% of their mean size) and at most 0.14 eV, in 171 cases. The Bader charges' grid wasn't tested.", "Our DFT code, a second code with its own datasets, differed on the energies between states and tops by a mean 0.02 eV (1% of their mean size) and at most 0.14 eV, in 122 cases, and in r²SCAN+rVV10 by a mean 0.02 eV (1% of their mean size) and at most 0.15 eV, in 122 cases. It didn't repeat the formation energies.", "On lattice sites, a larger slab moved those differences in rev-vdW-DF2 by a mean 0.11 eV (13% of their mean size) and at most 0.53 eV, in 18 cases, and the formation energies by a mean 0.09 eV (5% of their mean size) and at most 0.59 eV, in 20 cases.", "Between the atoms, a larger slab moved those differences in rev-vdW-DF2 by a mean 0.08 eV (4% of their mean size) and at most 0.37 eV, in 9 cases, and the formation energies by a mean 0.05 eV (4% of their mean size) and at most 0.20 eV, in 9 cases.", "With three times the starts, on the same potential, 1 of 119 states and 1 of 15 tops were new or over 0.05 eV lower."], "sites": [{"site_under_the_outermost_atoms_Å": 0.0, "the_guest_lies": "in the site", "formation_energy_eV": {"rev-vdW-DF2": -2.63, "RPBE": -2.44, "BEEF-vdW": -2.47, "r²SCAN+rVV10": -2.78, "range": "0.34 eV, 13% of their mean size", "signs": "agree"}, "energy_over_that_at_4.3_Å_eV": {"rev-vdW-DF2": -0.21, "RPBE": -0.08, "BEEF-vdW": -0.01, "r²SCAN+rVV10": -0.2, "range": "0.20 eV, 160% of their mean size", "signs": "too near zero to tell"}, "in_rev-vdW-DF2": {"move_off_the_site_Å": 0.17, "height_over_the_clean_face's_outermost_atoms_Å": 0.17, "nearest_neighbours_Å": {"Rh": [2.71, 2.71, 2.71, 2.71, 2.71, 2.71, 2.77, 2.77, 2.77]}, "bader_charge_e": 1.52, "largest_move_of_a_film_atom_Å": 0.03, "it_and_its_neighbours_Å": "Hf 0.00 0.00 0.17; Rh 2.71 -0.01 0.01; Rh 1.36 -2.34 0.01; Rh 1.34 2.35 0.01; Rh -1.36 -2.34 0.01; Rh -1.34 2.35 0.01; Rh -2.71 -0.01 0.01; Rh 1.33 0.77 -2.13; Rh 0.00 -1.54 -2.13; Rh -1.33 0.77 -2.13"}}, {"site_under_the_outermost_atoms_Å": 2.2, "the_guest_lies": "in the site", "formation_energy_eV": {"rev-vdW-DF2": -2.98, "RPBE": -2.92, "BEEF-vdW": -3.0, "r²SCAN+rVV10": -3.2, "range": "0.28 eV, 9% of their mean size", "signs": "agree"}, "energy_over_that_at_4.3_Å_eV": {"rev-vdW-DF2": -0.56, "RPBE": -0.56, "BEEF-vdW": -0.55, "r²SCAN+rVV10": -0.63, "range": "0.08 eV, 14% of their mean size", "signs": "agree"}, "in_rev-vdW-DF2": {"move_off_the_site_Å": 0.09, "height_over_the_clean_face's_outermost_atoms_Å": -2.06, "nearest_neighbours_Å": {"Rh": [2.67, 2.67, 2.67, 2.69, 2.69, 2.69, 2.69, 2.69, 2.69, 2.78, 2.78, 2.78]}, "bader_charge_e": 1.6, "largest_move_of_a_film_atom_Å": 0.1, "it_and_its_neighbours_Å": "Hf 0.00 0.00 -2.06; Rh -1.36 -0.79 0.09; Rh 0.00 1.57 0.09; Rh 1.36 -0.79 0.09; Rh 2.68 0.00 -2.14; Rh -1.34 -2.33 -2.14; Rh 1.34 -2.33 -2.14; Rh 1.34 2.32 -2.14; Rh -1.34 2.32 -2.14; Rh -2.69 0.00 -2.14; Rh 0.00 -1.56 -4.36; Rh -1.35 0.78 -4.36; Rh 1.35 0.78 -4.36"}}, {"site_under_the_outermost_atoms_Å": 4.3, "the_guest_lies": "in the site", "formation_energy_eV": {"rev-vdW-DF2": -2.42, "RPBE": -2.36, "BEEF-vdW": -2.46, "r²SCAN+rVV10": -2.57, "range": "0.21 eV, 9% of their mean size", "signs": "agree"}, "in_rev-vdW-DF2": {"move_off_the_site_Å": 0.02, "height_over_the_clean_face's_outermost_atoms_Å": -4.31, "nearest_neighbours_Å": {"Rh": [2.69, 2.69, 2.69, 2.69, 2.69, 2.69, 2.73, 2.73, 2.73, 2.74, 2.74, 2.74]}, "bader_charge_e": 1.57, "largest_move_of_a_film_atom_Å": 0.09, "it_and_its_neighbours_Å": "Hf 0.00 0.00 -4.31; Rh 1.35 -2.33 -4.31; Rh -1.35 -2.33 -4.31; Rh 2.69 0.00 -4.31; Rh -2.69 0.00 -4.31; Rh 1.34 2.33 -4.31; Rh -1.34 2.33 -4.31; Rh 1.35 -0.78 -2.07; Rh 0.00 1.56 -2.07; Rh -1.35 -0.78 -2.07; Rh 0.00 -1.56 -6.56; Rh 1.35 0.78 -6.56; Rh -1.35 0.78 -6.56"}}], "run_times": ["rev-vdW-DF2 single points on a crystal at several volumes in VASP, 2 runs (1 to 2 atoms): 280 to 361 s each on 16 vCPUs (AMD EPYC, Intel Xeon).", "RPBE single points on a crystal at several volumes in VASP, 2 runs (1 to 2 atoms): 28 to 37 s each on 16 vCPUs (AMD EPYC, Intel Xeon).", "BEEF-vdW single points on a crystal at several volumes in VASP, 2 runs (1 to 2 atoms): 242 to 448 s each on 16 vCPUs (AMD EPYC, Intel Xeon).", "r²SCAN+rVV10 single points on a crystal at several volumes in VASP, 2 runs (1 to 2 atoms): 82 to 334 s each on 16 vCPUs (AMD EPYC, Intel Xeon).", "a search with the learned potential PET-MAD, 4 runs (54 atoms): 44 to 59 s each on 16 vCPUs (AMD EPYC).", "rev-vdW-DF2 relaxation of a slab in VASP, with the learned potential PET-MAD choosing the steps, 5 runs (54 atoms): 1,055 to 1,322 s each on 16 vCPUs (AMD EPYC, Intel Xeon).", "rev-vdW-DF2 single point on a slab in VASP, with Bader's charges by critic2, 4 runs (54 atoms): 713 to 1,159 s each on 16 vCPUs (AMD EPYC, Intel Xeon).", "RPBE, BEEF-vdW and r²SCAN+rVV10 single points on a slab in VASP, 4 runs (54 atoms): 2,144 to 3,731 s each on 16 vCPUs (AMD EPYC, Intel Xeon).", "rev-vdW-DF2 test for spin in VASP, 4 runs (54 atoms): 2,068 to 7,492 s each on 16 vCPUs (AMD EPYC)."]}